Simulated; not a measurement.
{"formula": "HfNi5", "space_group": "Cmmm", "property": "relaxed structure and formation energy", "method": {"name": "r²SCAN", "program": "dft", "known_error": "On magnetic metals in our tests, it missed measured formation enthalpies by 0.08 eV per atom and volumes by 2% on average. Its competing phases and elements may have used any of our builds. Put on one zero, their energies agreed within 0.13 meV per atom in nine of ten, but about one magnetic run in fifty ended in another state."}, "notes": ["A learned potential took the relaxation's first steps, and DFT finished it. No distortion of lower symmetry was looked for, except any that an order of spins or orbitals brings, so the crystal may be unstable against one.", "The values with spin–orbit coupling rest on a further run, with no atom moved and the spins started along c. All the others leave it out.", "The hull is built from a list of measured and predicted phases of these elements, in the same method. Most of those were relaxed by a learned potential and then loosely by DFT, which in a few left the potential's cell as it was.", "In our tests the cohesive energies of 22 transition metals missed by 0.4 eV per atom on average, and a compound carries its elements' errors in proportion.", "The states at the Fermi level are averaged over about 0.1 eV.", "A label such as Ni1 counts that element's sites, in the structure's order.", "The formation energy is relative to hcp Hf and ferromagnetic fcc Ni."], "caution": "Some of these results are doubtful; see the notes after them.", "structure": {"cell": {"a": 3.633, "b": 10.793, "c": 3.651}, "sites": [["Hf", "2a", 0, 0, 0], ["Ni", "2c", 0.5, 0, 0.5], ["Ni", "4i", 0, 0.3285, 0], ["Ni", "4j", 0, 0.175, 0.5]], "relaxed_in": "r²SCAN", "before_relaxation": {"source": "a calculated one from the Alexandria database", "space_group": "Cmmm", "cell": {"a": 3.682, "b": 10.849, "c": 3.687}, "sites": [["Hf", "2a", 0, 0, 0], ["Ni", "2c", 0.5, 0, 0.5], ["Ni", "4i", 0, 0.3288, 0], ["Ni", "4j", 0, 0.174, 0.5]]}}, "values": {"formation_energy_eV_per_atom": -0.252, "energy_above_hull_meV_per_atom": 82, "cohesive_energy_eV_per_atom": 5.19, "band_gap_eV": 0.0, "states_at_fermi_level_per_eV_per_atom": 0.98, "unenhanced_sommerfeld_coefficient_mJ_per_K2_per_mol_of_atoms": 2.31, "density_g_per_cm3": 10.95, "volume_Å3_per_atom": 11.93, "magnetic_order": "ferromagnetic", "kind_of_order_is_decided_in_this_method": false, "net_moment_μB_per_formula_unit": 1.18, "formation_energy_with_spin_orbit_eV_per_atom": -0.257, "band_gap_with_spin_orbit_eV": 0.0, "states_at_fermi_level_with_spin_orbit_per_eV_per_atom": 0.98, "dimensions_of_bonding": 3, "is_polar": false, "nearest_neighbours_Å": {"Ni–Ni": 2.43, "Hf–Ni": 2.58}, "neighbours": {"Hf": "12 Ni (4 at 2.58, 4 at 2.59 and 4 at 2.63 Å) [cuboctahedron]", "Ni1": "4 Hf at 2.58 Å and 8 Ni (4 at 2.60 and 4 at 2.62 Å) [cuboctahedron]", "Ni2": "10 Ni at 2.46 to 2.60 Å and 2 Hf at 2.59 Å [cuboctahedron]", "Ni3": "10 Ni at 2.43 to 2.62 Å and 2 Hf at 2.63 Å [cuboctahedron]"}, "shortest_distances_of_other_pairs_Å": {"Hf–Hf": 3.63}, "lowest_mixture_of_other_formulas": [{"formula": "HfNi3", "space_group": "P6_3/mmc", "share_of_atoms": 0.667, "formation_energy_eV_per_atom": -0.501}, {"formula": "Ni", "share_of_atoms": 0.333}], "energy_above_that_mixture_meV_per_atom": 82}, "notes_on_the_results": {"notes": ["Another structure of this formula, one from the Materials Project in space group F-43m, lies 63 meV per atom below the crystal. That structure has a formation energy of −0.315 eV per atom and 12.1 Å³ per atom, and is listed with 6 atoms in its primitive cell. On its own mesh of k-points, that structure's gap is zero in r²SCAN. The Materials Project or the COD lists a sample in that space group.", "The relaxed crystal is itself among the listed phases, one built by analogy with a form of HfPd₅.", "The magnetic order is undecided, since the lowest states are too close to rank with confidence. DFT often gives a metal weak moments that the real one lacks, so this one's may not be real."]}, "run_times": {"relaxation_and_ground_state": ["The learned potential PET-OMat, first guess at the structure, which DFT may not use (6 atoms): 12 s on 4 vCPUs (AMD EPYC).", "r²SCAN single point, 12 runs (6 atoms): from 11 s (160 k-points, spin-polarised) to 40 s (648 k-points, spin-polarised, light settings) on 4 vCPUs (Intel Xeon), summing to 4.8 min.", "r²SCAN single point, 11 runs (12 atoms, spin-polarised): from 10 s (324 k-points, light settings) to 25 s (672 k-points) on 16 vCPUs (AMD EPYC), summing to 3.2 min.", "r²SCAN relaxation, 2 runs (spin-polarised, 5 steps): 9 s (6 atoms, 540 k-points) and 35 s (12 atoms, 672 k-points) on 16 vCPUs (AMD EPYC).", "r²SCAN relaxation (6 atoms, 540 k-points, 6 steps): 25 s on 4 vCPUs (Intel Xeon).", "r²SCAN single point (6 atoms, 648 k-points, spin-polarised, light settings): 3.8 min on 4 vCPUs (Intel Xeon).", "r²SCAN single point, 10 runs (12 atoms, spin-polarised, light settings): from 39 s (336 k-points) to 1.8 min (378 k-points) on 16 vCPUs, summing to 12 min.", "r²SCAN single point with band energies (6 atoms, 1,344 k-points, bands at 485 k-points, spin-polarised): 18 s on 16 vCPUs (AMD EPYC).", "r²SCAN single point with density of states (6 atoms, 288 k-points, 2,304-point k-mesh for the density of states, spin-polarised): 13 s on 16 vCPUs (AMD EPYC).", "r²SCAN+SOC single point with density of states (6 atoms, 288 k-points, 2,304-point k-mesh for the density of states): 23 s on 16 vCPUs (AMD EPYC).", "Together these used 5.1 vCPU-hours."]}}